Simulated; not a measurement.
{"formula": "LaIr6Ge3Si", "space_group": "P-6m2", "property": "Mössbauer parameters", "of": {"nucleus": "193Ir"}, "method": {"name": "r²SCAN", "program": "dft", "known_error": "These runs use's own PAW data, which differ from the ground state's."}, "notes": ["Spin–orbit coupling is left out, which can move the gradients at and beside Ir. In our tests it moved some heavy elements' by next to nothing, and Bi's in Bi₂Se₃ by over half."], "values": {"sites": {"Ir1": {"isomer_shift_mm_per_s": -1.05, "quadrupole_splitting_mm_per_s": 2.0, "Vzz_1e21_V_per_m2": 12.8, "asymmetry": 0.3, "Vzz_axis": "at right angles to c"}, "Ir2": {"isomer_shift_mm_per_s": -0.76, "quadrupole_splitting_mm_per_s": 1.34, "Vzz_1e21_V_per_m2": 8.59, "asymmetry": 0.27, "Vzz_axis": "along c"}}, "mean_isomer_shift_mm_per_s": -0.91}, "structure": {"cell": {"a": 7.14, "c": 3.914}, "sites": [["La", "1a", 0, 0, 0], ["Ir", "3j", 0.5296, 0.4704, 0], ["Ir", "3k", 0.2038, 0.7962, 0.5], ["Ge", "3k", 0.803, 0.197, 0.5], ["Si", "1c", "1/3", "2/3", 0]], "relaxed_in": "r²SCAN", "starting_structure": "a calculated one from the Open Quantum Materials Database"}, "ground_state": {"method": "r²SCAN", "program": "dft", "energy_above_hull_meV_per_atom": 0, "magnetic_order": "none"}, "notes_on_the_results": {"notes": ["The parameters are for atoms at rest. Velocities are for the γ ray of 73 keV. The splitting has the sign of eQVzz, for the ground level's tabulated quadrupole moment Q of +751 mb (Stone, IAEA, INDC(NDS)-0833, 2021). A site's number counts its element's sites in the structure's order.", "By Löwdin's projections in the DFT code, Ir1's d orbitals hold 8.06 electrons, and dxy + dx²−y² − (dxz + dyz)/2 − dz² is +0.04, with z along the axis of Vzz; Ir2's d orbitals hold 8.08 electrons, and dxy + dx²−y² − (dxz + dyz)/2 − dz² is −0.07, with z along the axis of Vzz. These counts move charge from anions to cations, so they compare only between sites with like neighbours, and to about 0.03 electron. A positive imbalance makes Vzz more positive, but uneven p orbitals, which aren't counted, often outweigh it.", "The isomer shift is against Ir metal, from the density at the nucleus by a straight line that is fitted to the measured shifts of 7 sites. So few sites make the known error itself unsure, and five of them are complex ions, which we calculated in salts of our own choice."]}, "run_times": {"this_property": ["r²SCAN single point with electric field gradients (11 atoms, 1,296 k-points): 61 s on 4 vCPUs (Intel Xeon).", "r²SCAN single point with electric field gradients on a coarser k-mesh as a check (11 atoms, 637 k-points): 30 s on 4 vCPUs (Intel Xeon).", "r²SCAN single point (11 atoms, 637 k-points): 37 s on 4 vCPUs (AMD EPYC).", "Together these used 8.5 vCPU-minutes."]}}